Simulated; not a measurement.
{"formula": "LaAg2Si2", "space_group": "I4/mmm", "property": "relaxed structure and formation energy", "method": {"name": "r²SCAN", "program": "dft", "known_error": "On alloys and other crystals with few anions or none in our tests, it missed measured formation enthalpies by 0.05 eV per atom and volumes by 1.5% on average."}, "notes": ["A learned potential took the relaxation's first steps, and DFT finished it. No distortion of lower symmetry was looked for, except any that an order of spins or orbitals brings, so the crystal may be unstable against one.", "The hull is built from a list of measured and predicted phases of these elements, in the same method. Most of those were relaxed by a learned potential and then loosely by DFT, which in a few left the potential's cell as it was.", "In our tests the cohesive energies of 22 transition metals missed by 0.4 eV per atom on average, and a compound carries its elements' errors in proportion.", "The states at the Fermi level are averaged over about 0.1 eV.", "The formation energy is relative to double hcp La, fcc Ag and diamond Si.", "Our list of phases has no other structure of this formula, so none was compared."], "values": {"formation_energy_eV_per_atom": -0.491, "energy_above_hull_meV_per_atom": 0, "cohesive_energy_eV_per_atom": 4.29, "band_gap_eV": 0.0, "states_at_fermi_level_per_eV_per_atom": 0.25, "unenhanced_sommerfeld_coefficient_mJ_per_K2_per_mol_of_atoms": 0.58, "density_g_per_cm3": 6.9, "volume_Å3_per_atom": 19.77, "magnetic_order": "none", "dimensions_of_bonding": 3, "is_polar": false, "nearest_neighbours_Å": {"Si–Si": 2.34, "Ag–Si": 2.62, "La–Si": 3.27}, "neighbours": {"La": "8 Si at 3.27 Å and 8 Ag at 3.42 Å", "Ag": "4 Si at 2.62 Å, 4 Ag at 3.05 Å and 4 La at 3.42 Å", "Si": "1 Si at 2.34 Å, 4 Ag at 2.62 Å and 4 La at 3.27 Å"}, "lowest_mixture_of_other_formulas": [{"formula": "LaAgSi2", "space_group": "Cmcm", "share_of_atoms": 0.8, "formation_energy_eV_per_atom": -0.581, "structure_is_from": "the Materials Project"}, {"formula": "Ag", "share_of_atoms": 0.2}], "energy_above_that_mixture_meV_per_atom": -26}, "measured": ["Measured at an unlisted temperature: a = 4.295 Å and c = 10.640 Å (Mayer et al., Journal of the Less Common Metals, 1973; COD 1509662). The relaxed volume is 0.7% larger. In the measured cell, the relaxed fractional coordinates put every atom within 0.13 Å of its measured place.", "Measured: volume 19.63 Å³/atom (diffraction)."], "structure": {"cell": {"a": 4.312, "c": 10.633}, "sites": [["La", "2a", 0, 0, 0], ["Ag", "4d", 0, 0.5, 0.25], ["Si", "4e", 0, 0, 0.3899]], "relaxed_in": "r²SCAN", "before_relaxation": {"source": "a measured one from the Crystallography Open Database", "space_group": "I4/mmm", "cell": {"a": 4.295, "c": 10.64}, "sites": [["La", "2a", 0, 0, 0], ["Ag", "4d", 0, 0.5, 0.25], ["Si", "4e", 0, 0, 0.378]]}}, "notes_on_the_results": {"notes": ["The relaxed crystal is itself among the listed phases, one from the Materials Project, and the Materials Project or the COD lists a sample in its space group.", "No lower state came from starting with parallel spins."]}, "run_times": {"relaxation_and_ground_state": ["r²SCAN single point, 5 runs (5 atoms): from 2 s (400 k-points, light settings) to 14 s (128 k-points, spin-polarised) on 4 vCPUs (AMD EPYC), summing to 33 s.", "r²SCAN relaxation (5 atoms, 400 k-points, 5 steps): 23 s on 4 vCPUs (Intel Xeon).", "r²SCAN single point with band energies (5 atoms, 512 k-points, bands at 199 k-points): 7 s on 4 vCPUs (AMD EPYC).", "Together these used 4.2 vCPU-minutes."]}}